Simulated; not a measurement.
{"material": "amorphous B₆₀C₄₀ at 1.971 g/cm³", "family": "covalent amorphous films", "design": {"base": "C", "second": "B", "second_percent": 60, "third": null, "third_percent": 0, "fourth": null, "fourth_percent": 0, "packing": 70}, "nominal_atomic_percent": {"B": 60.0, "C": 40.0}, "method": "One cell of this glass, which learned potentials quenched from the melt and DFT then relaxed. One cell's values scatter about the glass's. Springs hindered gas molecules from forming while it was hot, and where there is Si they also hinder any O from bonding to C or H. The density is an input. So fast a quench leaves far more dangling bonds than a real film has, and the composition may really crystallise or unmix. VASP then calculated the cells in r²SCAN+rVV10 at one k-point, without spin. A cell counts as relaxed if no force is over 0.15 eV/Å. A learned potential proposes how the ions follow a strain or a field, and directions in which it slides are pinned. That can leave one cell's modulus a fifth too high. The moduli are Voigt's averages, an upper bound. Neighbours are counted within 0.4 Å of the sum of their covalent radii but not across four-membered rings, and their means are over the atoms other than hydrogen. The mean bond length averages each kind of bond's median, and leaves out bonds to hydrogen. The formation energy is from the elements' crystals and molecules, whose runs had their own cutoff and k-meshes, with no correction. The electrons' responses are plain r²SCAN's. The spectrum is of independent electrons on a finer mesh, with the empty bands raised by HSE06's shift. The index is at 633 nm, from ε∞ in a finite field, with that spectrum's dispersion. A defect's absorption can pull a cell's index below √ε∞.", "check_against_measurements": {"summary": "Against measurements on deposited films, at their measured densities, this method's mean error, and its root-mean-square error in a change, were: Young's modulus 15% high and 31% (9 cases, and 4 with no value); index 31% high and 76% (10 cases, and 7 with no value); dielectric constant κ 4% low and 23% (13 cases, and 1 with no value). Over amorphous materials of all sorts, they were 1% high and 2% for 50 bond lengths, and 1% high and 13% for 53 coordination numbers. The index did no better than predicting no change. No formation energy or thermal conductivity was compared.", "properties": {"Young's modulus": {"bar": "missed, with an error in a change of 31%, against a bar of 22% and 143% for predicting no change", "least_change_taken_as_resolved": "37%"}, "dielectric constant κ": {"bar": "missed, with an error in a change of 23%, against a bar of 15% and 40% for predicting no change", "least_change_taken_as_resolved": "27%"}, "mean bond length": {"bar": "missed, with an error in a change of 2.7% among films, against a bar of 2% and 22% for predicting no change", "least_change_taken_as_resolved": "4%"}, "mean coordination number": {"bar": "missed, with an error in a change of 13% (15% among films), against a bar of 10% and 69% for predicting no change", "least_change_taken_as_resolved": "17%"}}, "failed": {"refractive index": "an error in a change of 76%, against a bar of 3.5% and 18% for predicting no change"}}, "atoms_in_the_cell": {"B": 60, "C": 40}, "density_g_per_cm3": 1.971, "youngs_modulus_gpa": 185.183, "mean_coordination": 4.0, "mean_bond_length_angstrom": 1.652, "formation_energy_ev_per_atom": 0.408, "pressure_gpa": -3.946, "bulk_modulus_gpa": 141.628, "shear_modulus_gpa": 72.22, "hse06_gap_between_levels_at_gamma_ev": 0.426, "failures": ["It gave no response to a field. Its gap in r²SCAN is under 0.25 eV, which is too narrow for a finite field."], "structure_from_the_learned_potential": {"cubic_cell_side_angstrom": 9.835, "positions_angstrom": {"B": [[8.057, 7.685, 3.808], [6.586, 3.74, 3.409], [8.42, 1.324, 6.171], [1.52, 4.649, 1.679], [8.385, 8.303, 2.169], [4.3, 6.835, 4.028], [2.468, 7.421, 5.813], [3.561, 8.354, 3.386], [5.292, 3.307, 8.182], [9.442, 2.171, 3.752], [1.6, 7.181, 0.811], [7.83, 8.268, 9.483], [9.51, 9.085, 0.935], [9.746, 5.413, 6.808], [7.082, 5.823, 1.844], [9.777, 7.088, 8.97], [0.531, 4.399, 4.364], [1.132, 1.431, 4.017], [7.596, 8.666, 7.848], [6.097, 5.232, 6.182], [5.67, 4.277, 9.551], [3.558, 8.828, 5.882], [8.198, 7.523, 6.442], [4.461, 1.708, 8.076], [7.265, 1.249, 2.614], [9.529, 0.827, 4.917], [0.163, 2.91, 8.313], [1.274, 4.275, 5.924], [3.813, 3.771, 6.71], [0.871, 9.568, 4.099], [4.841, 8.492, 4.656], [9.266, 9.22, 3.318], [2.237, 8.707, 4.557], [3.223, 5.996, 5.221], [7.62, 0.617, 7.472], [5.775, 2.61, 5.674], [1.512, 6.018, 3.101], [5.181, 2.023, 4.202], [2.285, 8.709, 7.958], [9.187, 6.65, 1.538], [3.667, 9.692, 4.431], [7.885, 0.128, 5.005], [5.534, 2.45, 1.503], [4.317, 7.176, 5.803], [6.248, 9.185, 5.314], [0.289, 0.848, 2.612], [2.467, 7.033, 4.064], [4.926, 5.952, 2.7], [1.212, 0.839, 9.657], [4.873, 0.216, 9.676], [9.118, 2.886, 5.912], [6.138, 9.617, 7.166], [5.845, 6.329, 8.069], [3.833, 4.672, 1.011], [6.541, 7.983, 6.618], [8.654, 1.522, 0.599], [2.475, 3.142, 9.222], [6.657, 1.025, 5.918], [2.368, 3.683, 4.381], [6.263, 2.183, 8.987]], "C": [[5.442, 3.808, 6.585], [7.477, 5.187, 5.453], [3.152, 7.21, 1.16], [8.566, 6.731, 0.056], [7.775, 9.101, 0.921], [8.44, 5.958, 6.185], [7.343, 6.013, 0.283], [5.299, 3.96, 1.193], [0.163, 3.735, 6.943], [9.038, 3.559, 4.353], [0.627, 6.647, 7.602], [2.841, 4.519, 5.721], [2.501, 4.078, 0.588], [3.588, 2.934, 8.054], [7.703, 8.318, 5.175], [0.16, 0.8, 1.042], [3.619, 8.522, 1.781], [5.986, 4.798, 2.352], [7.697, 4.148, 4.508], [1.327, 2.171, 8.954], [1.595, 4.46, 3.232], [5.562, 6.702, 6.702], [3.582, 9.288, 7.365], [1.655, 7.457, 7.166], [8.03, 6.764, 2.649], [0.837, 6.173, 1.684], [7.29, 0.739, 1.114], [6.333, 5.637, 9.219], [8.692, 2.417, 9.136], [4.708, 0.141, 8.012], [3.726, 1.408, 4.262], [3.961, 6.15, 1.469], [6.14, 2.256, 2.957], [4.066, 9.289, 0.837], [1.525, 9.232, 9.149], [7.696, 1.787, 8.467], [8.504, 0.862, 3.489], [5.953, 1.3, 0.426], [0.725, 8.258, 9.834], [2.543, 2.12, 4.243]]}}, "structure_relaxed_by_dft": {"cubic_cell_side_angstrom": 9.835, "positions_angstrom": {"B": [[8.055, 7.786, 3.857], [6.569, 3.716, 3.438], [8.301, 1.529, 6.084], [1.512, 4.6, 1.689], [8.211, 8.356, 2.222], [4.34, 6.823, 4.048], [2.43, 7.393, 5.813], [3.608, 8.326, 3.39], [5.287, 3.287, 8.138], [9.464, 2.225, 3.694], [1.578, 7.166, 0.856], [7.832, 8.245, 9.527], [9.511, 9.241, 0.747], [9.74, 5.434, 6.848], [7.116, 5.802, 1.874], [0.014, 7.075, 9.033], [0.541, 4.431, 4.356], [1.12, 1.441, 3.943], [7.517, 8.649, 7.928], [6.051, 5.18, 6.217], [5.703, 4.254, 9.538], [3.532, 8.847, 5.874], [8.098, 7.412, 6.537], [4.472, 1.697, 8.065], [7.257, 1.313, 2.561], [9.339, 0.72, 4.689], [0.176, 2.959, 8.237], [1.282, 4.33, 5.923], [3.791, 3.754, 6.72], [0.851, 9.583, 3.998], [4.867, 8.492, 4.657], [9.143, 9.373, 3.333], [2.197, 8.689, 4.53], [3.219, 5.985, 5.214], [7.654, 0.553, 7.424], [5.813, 2.54, 5.672], [1.539, 5.993, 3.088], [5.152, 2.013, 4.177], [2.344, 8.643, 8.013], [9.177, 6.603, 1.567], [3.657, 9.688, 4.415], [8.046, 9.817, 5.633], [5.518, 2.442, 1.48], [4.307, 7.173, 5.823], [6.26, 9.189, 5.354], [0.243, 0.912, 2.457], [2.47, 7.014, 4.039], [4.967, 5.942, 2.739], [1.271, 0.832, 9.541], [4.897, 0.168, 9.671], [9.078, 3.02, 5.902], [6.095, 9.628, 7.225], [5.937, 6.221, 8.03], [3.833, 4.604, 1.027], [6.465, 7.959, 6.686], [8.595, 1.649, 0.449], [2.483, 3.13, 9.271], [6.6, 0.984, 5.962], [2.371, 3.677, 4.403], [6.255, 2.101, 8.917]], "C": [[5.402, 3.772, 6.551], [7.437, 5.139, 5.515], [3.127, 7.116, 1.191], [8.591, 6.768, 0.088], [7.867, 9.165, 0.932], [8.423, 5.906, 6.25], [7.404, 5.974, 0.308], [5.338, 3.95, 1.168], [0.162, 3.769, 6.916], [9.032, 3.61, 4.327], [0.655, 6.607, 7.695], [2.84, 4.514, 5.755], [2.518, 4.017, 0.63], [3.556, 2.892, 8.048], [7.725, 8.28, 5.31], [0.134, 0.936, 0.855], [3.687, 8.445, 1.794], [6.022, 4.776, 2.361], [7.661, 4.135, 4.543], [1.339, 2.183, 8.878], [1.573, 4.421, 3.217], [5.489, 6.679, 6.751], [3.564, 9.263, 7.357], [1.685, 7.408, 7.211], [7.999, 6.842, 2.689], [0.81, 6.116, 1.683], [7.317, 0.817, 1.056], [6.451, 5.567, 9.201], [8.696, 2.561, 9.036], [4.674, 0.126, 8.049], [3.704, 1.407, 4.235], [3.945, 6.091, 1.556], [6.08, 2.244, 2.932], [4.169, 9.192, 0.865], [1.662, 9.221, 9.203], [7.736, 1.791, 8.394], [8.572, 1.032, 3.255], [5.921, 1.298, 0.394], [0.767, 8.303, 0.077], [2.528, 2.127, 4.232]]}}, "run_times": ["melt and quenches on learned NEPs in LAMMPS, and an anneal on PET-MAD-S 1.6, 6 runs (100 atoms): 4,677 to 4,810 s each on 4 vCPUs (AMD EPYC).", "r²SCAN+rVV10 relaxation in VASP, 6 runs (100 atoms): 557 to 1,875 s each on 16 vCPUs (AMD EPYC, Intel Xeon).", "r²SCAN response to a field in VASP, 3 runs (100 atoms): 1,142 to 1,628 s each on 16 vCPUs (AMD EPYC).", "r²SCAN response to a field in VASP (again, by damped steps, as the Born charges had missed their sum rule), 2 runs (100 atoms): 2,338 to 3,747 s each on 16 vCPUs (AMD EPYC, Intel Xeon).", "r²SCAN+rVV10 force constants in VASP, 2 runs (100 atoms): 588 to 679 s each on 16 vCPUs (AMD EPYC).", "r²SCAN+rVV10 elastic constants in VASP, 6 runs (100 atoms): 584 to 1,113 s each on 16 vCPUs (AMD EPYC, Intel Xeon).", "HSE06 levels in VASP, 4 runs (100 atoms): 42 to 68 s each on 16 vCPUs (AMD EPYC, Intel Xeon).", "r²SCAN optical spectrum in VASP, 4 runs (100 atoms): 148 to 255 s each on 16 vCPUs (AMD EPYC, Intel Xeon).", "r²SCAN response to a field in VASP, with no result: 42 s on 16 vCPUs (AMD EPYC).", "r²SCAN+rVV10 force constants in VASP, with no result: 513 s on 16 vCPUs (AMD EPYC)."]}